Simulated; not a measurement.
{"step": "MoCp(CO)3* → MoCp(CO)2* + CO*", "abbreviations": {"Cp": "cyclopentadienyl, C5H5"}, "face": "Mo(110)", "about": "Part of a network of reactions for the thermal atomic layer deposition of Mo on itself. The slab was cut from the crystal at rev-vdW-DF2's lattice (a = 3.149 Å), and is 6.7 Å thick, with its lowest 50% of atoms held. In rev-vdW-DF2's tests of this slab with Cl, CO and an adatom, a finer k-mesh than the energies' moved an energy of adsorption by up to 0.03 eV (1.5%), a wider cell (where the site was the same) by 0.02 eV (0.8%), and more held layers by 0.02 eV (0.9%), where the percentages are of those energies' mean size. ", "method": "Plane-wave PAW DFT in our DFT code. rev-vdW-DF2 made the structures and vibrations, from starts that learned potentials proposed, and r²SCAN+rVV10, optB88-vdW and RPBE are single points on those structures. optB88-vdW is close kin to rev-vdW-DF2, so their agreement shows little, and RPBE has no dispersion, so it binds large fragments too weakly. A star marks what is adsorbed. Each fragment is alone in its cell on a clean face, where a film that grows is crowded and rough. Energies are electronic, with no zero-point energy unless they say so. The slab is Mo100, with its lowest 50 atoms held, in a cell of 1.75 nm² by 25 Å, with a dipole correction. Its k-mesh is 2×2 shifted for structures and 3×3 for energies, which are extrapolated from a Gaussian smearing of 0.2 eV. Each energy had a search for lower electronic states. rev-vdW-DF2's also tested for a magnet, and the other methods have spin only where it found one. Wavenumbers are with the slab held still, so by the reduced mass the stretch of a bond to one of its atoms is too low, by up to about half where that atom is much the lighter. Reactants and products are each at their lowest found, and apart, from runs that aren't among those timed here. Atoms count as bonded within 1.22 times the sum of their covalent radii plus 0.1 Å, and hollows of different stacking aren't told apart.", "search": "The learned potential PET-MAD began 18 scans and 40 guesses with the bonds half made, and refined the lowest, which it also tried at 24 other places. Another learned potential climbed from 32 copies of the lowest tops. DFT tried 4 of the lowest paths, and a lower one may exist. Moves between sites and conformers are taken to be faster than the step. One calculator jumped between all these structures, which is the likely cause of any warning on its trajectory's energy.", "known_errors": ["Against 15 barriers of small molecules on Ru, Rh, Ir and NiAl, derived from measurements (three are those of functionals that match molecular beams, one of them RPBE), the mean absolute error was 0.41 eV (46% of the mean size) in rev-vdW-DF2, 0.50 (55%) in r²SCAN+rVV10, 0.35 (39%) in optB88-vdW and 0.16 (18%) in RPBE. On average rev-vdW-DF2 put the 7 from the gas 0.56 eV (77%) too low, the 5 splittings on the surface 0.29 eV (31%) too low and the 3 recombinations 0.28 eV (22%) too high. In rev-vdW-DF2, 29 differences between them of over 0.2 eV (0.87 on average) were 58% off, and 86% had the right sign. So rev-vdW-DF2 missed our pass mark (0.2 eV and 25%, with differences under 50% off and 85% right in sign). RPBE met it. Trends between faces are barely tested. No measured case had a halogen, a precursor or a large ligand, or was on Mo or a silicide.", "In all 26 whole reactions that were checked against tabulated enthalpies (of metal halides, carbonyls and RuO₄), all four methods put the way from the gaseous precursor to the film too far uphill, by a mean 1.6 to 1.9 eV a molecule (47% to 57% of the mean size). Their spread doesn't show this error, and how it's shared among the steps is unknown.", "A random 162 steps were searched again on PET-MAD alone, about three times as hard and from another seed. In rev-vdW-DF2 its top was over 0.1 eV lower (about 14% of a typical barrier) in 24, and that much higher in 11. Only 10 of the lower ones were converged saddles that lead to the products, and those were at most 0.5 eV lower.", "As a test of the program alone, VASP made r²SCAN+rVV10 single points on the same structures for 1099 steps of smaller fragments without spin. Its barriers differed from our DFT code's by a mean 0.004 eV (0.6% of their mean size), and by at most 0.03."], "outcome": "The top is a saddle that was converged on DFT's forces, with a negative curvature along its mode. DFT relaxations from its two sides gave the structures before and after it. Those could stop at 0.05 eV/Å, so either may be a shelf and no true minimum.", "top_above_the_reactants_eV": {"rev-vdW-DF2": 0.48, "r²SCAN+rVV10": 0.49, "optB88-vdW": 0.46, "RPBE": 0.44, "range": "0.05 eV, 11% of their mean size (0.03 eV without RPBE)"}, "reaction_energy_eV": {"rev-vdW-DF2": 0.14, "r²SCAN+rVV10": 0.05, "optB88-vdW": 0.1, "RPBE": 0.01, "range": "0.13 eV, of values near zero (0.09 eV without RPBE)", "signs": "too near zero to tell"}, "rates": {"about": "By transition-state theory, at kT/h over the highest in free energy of the top and the two sides, with no tunnelling, diffusion or count of equivalent paths. Where two fragments meet, a constant is per site, and is to be multiplied by both coverages. The adsorbate's atoms vibrate harmonically on a rigid slab, with imaginary modes and those under 50 cm⁻¹ raised to that, which understates the entropy of what is loosely bound.", "°C": [200, 300, 400], "forward": {"rev-vdW-DF2_zero_point_change_to_the_top_eV": -0.03, "rev-vdW-DF2_prefactor_over_the_top_at_300_°C_per_s": "1.4e+13", "log10_rate_constant_per_s": {"rev-vdW-DF2": [8.3, 9.2, 9.8], "r²SCAN+rVV10": [8.2, 9.2, 9.8], "optB88-vdW": [8.5, 9.4, 10.0], "RPBE": [8.8, 9.6, 10.2], "range": [0.6, 0.4, 0.4], "range_without_RPBE": [0.3, 0.2, 0.2]}}, "backward": {"rev-vdW-DF2_zero_point_change_to_the_top_eV": 0.02, "rev-vdW-DF2_prefactor_over_the_top_at_300_°C_per_s": "7.4e+11", "log10_rate_constant_per_s": {"rev-vdW-DF2": [8.0, 8.6, 9.1], "r²SCAN+rVV10": [7.0, 7.8, 8.4], "optB88-vdW": [7.8, 8.5, 9.0], "RPBE": [7.1, 7.9, 8.5], "range": [1.0, 0.8, 0.7], "range_without_RPBE": [1.0, 0.8, 0.7]}}}, "in_rev-vdW-DF2": {"apart": {"MoCp(CO)3*": "Mo to 3 Mo; C to 3 Mo (×3); O to 1 Mo; O to 2 Mo (×2)", "MoCp(CO)2*": "Mo to 4 Mo; C to 3 Mo (×2); O to 2 Mo (×2)", "CO*": "C to 2 Mo; O to 1 Mo"}, "along_the_path": {"before": {"eV_against_the_top_on_the_structures_mesh": -0.07, "parting_Mo1–C14_Å": 2.27, "bonded": "Mo to 4 Mo; C to 3 Mo (×3); O to 2 Mo; O to 1 Mo (×2)"}, "top": {"eV_against_the_top_on_the_structures_mesh": 0.0, "parting_Mo1–C14_Å": 2.69, "bonded": "Mo to 4 Mo; C to 3 Mo (×3); O to 2 Mo; O to 1 Mo (×2)"}, "after": {"eV_against_the_top_on_the_structures_mesh": -0.11, "parting_Mo1–C14_Å": 3.4, "bonded": "Mo to 4 Mo; C to 3 Mo (×3); O to 2 Mo; O to 1 Mo (×2)"}}, "at_the_top": {"bonds_to_the_slab_Å": {"Mo1–Mo(s)": [2.75, 2.77, 2.89, 3.24], "C12–Mo(s)": [2.12, 2.22, 2.26], "O13–Mo(s)": [2.12, 2.37], "C14–Mo(s)": [2.01, 2.28, 2.47], "O15–Mo(s)": [2.23], "C16–Mo(s)": [2.25, 2.31, 2.34], "O17–Mo(s)": [2.12]}, "own_bonds_Å": {"Mo1–C2": 2.36, "Mo1–C4": 2.36, "C2–C4": 1.43, "Mo1–C6": 2.34, "C4–C6": 1.42, "Mo1–C8": 2.33, "C6–C8": 1.43, "Mo1–C10": 2.34, "C2–C10": 1.43, "C8–C10": 1.42, "Mo1–C12": 2.11, "C12–O13": 1.38, "Mo1–C14": 2.69, "C14–O15": 1.27, "Mo1–C16": 2.02, "C16–O17": 1.29}, "bader_charge_e": -2.61, "bader_charges_e": {"Mo1": 1.1, "C2": -0.13, "C4": -0.12, "C6": -0.12, "C8": -0.11, "C10": -0.1, "C12": -0.31, "O13": -1.05, "C14": 0.04, "O15": -1.11, "C16": -0.03, "O17": -1.09}, "work_function_eV": {"clean": 4.84, "with_it": 4.46}, "d_band_centre_of_the_bonded_atoms_when_clean_eV": -0.2, "largest_move_of_a_slab_atom_Å": 0.18, "wavenumbers_cm-1": "84i 51 60 79 121 133 147 152 199 229 242 284 316 331 340 348 364 376 391 431 464 478 497 562 590 594 797 817 821 823 843 903 914 990 998 1000 1049 1052 1110 1247 1248 1341 1347 1352 1413 1416 3140 3143 3154 3154 3163", "structure_Å": "Mo1 0.00 0.00 2.18; C2 0.12 1.43 4.04; H3 0.24 2.51 3.92; C4 -1.11 0.72 4.13; H5 -2.11 1.16 4.06; C6 -0.82 -0.67 4.26; H7 -1.55 -1.47 4.31; C8 0.60 -0.82 4.28; H9 1.14 -1.76 4.35; C10 1.18 0.48 4.14; H11 2.24 0.70 4.10; C12 1.92 0.39 1.39; O13 3.24 0.31 1.77; C14 -2.62 0.15 1.56; O15 -3.37 -0.60 2.24; C16 0.02 -1.95 1.64; O17 -0.02 -3.14 2.15; Mo(s) -1.20 -1.10 -0.04; Mo(s) -2.06 1.50 0.18; Mo(s) 1.51 -1.17 0.01; Mo(s) 0.66 1.62 0.03; Mo(s) 3.34 1.54 0.06; Mo(s) 4.30 -1.04 0.14; Mo(s) -3.90 -1.07 0.12; Mo(s) -0.27 -3.65 0.11"}}, "notes": ["Whatever has over nine atoms other than H is in a wider cell than the rest. Each energy is taken against its own cell's clean slab."], "run_times": ["a search for a fragment's poses with the learned potential PET-MAD (117 atoms): 789 s on 16 vCPUs (AMD EPYC).", "a search for a step's saddles with the learned potential PET-MAD (117 atoms): 1,499 s on 16 vCPUs (AMD EPYC).", "rev-vdW-DF2 search for a saddle and its ends in our DFT code, with the learned potential PET-MAD choosing the steps, 2 runs (117 atoms): 1,137 to 1,930 s each on 16 vCPUs (AMD EPYC).", "rev-vdW-DF2 relaxation of a slab in our DFT code (100 atoms): 112 s on 16 vCPUs (AMD EPYC).", "rev-vdW-DF2 single point on a slab in our DFT code, with a search for lower electronic states, 3 runs (100 to 117 atoms): 64 to 610 s each on 16 vCPUs (AMD EPYC).", "r²SCAN+rVV10 single point on a slab in our DFT code, with a search for lower electronic states, 2 runs (100 to 117 atoms): 253 to 393 s each on 16 vCPUs (AMD EPYC).", "optB88-vdW single point on a slab in our DFT code, with a search for lower electronic states, 2 runs (100 to 117 atoms): 78 to 115 s each on 16 vCPUs (AMD EPYC).", "RPBE single point on a slab in our DFT code, with a search for lower electronic states, 2 runs (100 to 117 atoms): 63 to 150 s each on 16 vCPUs (AMD EPYC, Intel Xeon).", "searches for saddles and their ends with a learned potential, and not DFT (117 atoms): 29 s on one shared H100.", "rev-vdW-DF2 force constants of an adsorbate by finite differences in our DFT code, 3 runs (117 atoms): 1,098 to 1,942 s each on 16 vCPUs (AMD EPYC, Intel Xeon)."]}